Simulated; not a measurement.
{"formula": "HfCoZn3", "space_group": "P2_1/m", "property": "magnetic ground state among collinear orders", "method": {"name": "r²SCAN", "program": "dft", "known_error": "On metals of V to Ni other than oxides and halides in our tests, it told rightly whether a magnet has a net moment or is an antiferromagnet in 82 of 96, made strong magnets' net moments 14% too large on average, and gave moments to 13 of 22 that have no magnetic order. Its competing phases and elements may have used any of our builds. Put on one zero, their energies agreed within 0.13 meV per atom in nine of ten, but about one magnetic run in fifty ended in another state."}, "notes": ["The values leave out spin–orbit coupling.", "r²SCAN puts the magnetic metals Cr, Fe and Co too low in energy beside many of their compounds, so one that has been made can seem unstable, most of all where that element is among its competing phases."], "values": {"magnetic_order": "none", "kind_of_order_is_decided_in_this_method": true, "net_moment_μB_per_formula_unit": 0.0}, "structure": {"cell": {"a": 4.76, "b": 4.975, "c": 6.614, "beta": 109.67}, "sites": [["Hf", "2e", 0.0976, 0.25, 0.3896], ["Co", "2e", 0.6709, 0.25, 0.5314], ["Zn", "2e", 0.0418, 0.25, 0.8964], ["Zn", "4f", 0.4883, 0.5017, 0.1916]], "relaxed_in": "r²SCAN", "starting_structure": "a calculated one from the Alexandria database"}, "ground_state": {"method": "r²SCAN", "program": "dft", "energy_above_hull_meV_per_atom": 40}, "notes_on_the_results": {"notes": ["No lower state came from starting with parallel or opposed spins."]}}